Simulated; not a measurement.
{"formula": "NH6AsO4", "space_group": "I-42d", "property": "permittivity and refractive index", "units": {}, "notes": ["The starting structure is a calculated one from the Materials Project, with 24 atoms in the primitive cell.", "In the real crystal, the H of each of the shortest hydrogen bonds lies in one of two places at random. Here it lies midway between them.", "A method without structure_from relaxed the crystal itself. Its time sums all of its runs on this crystal, with any search of magnetic orders. A method with structure_from starts from that ground state, whose runs its time leaves out, and so does one with relaxed_again_from, which then relaxes the crystal by its own method. Runs on elements and free atoms, which many crystals share, are mostly left out too. Machines differ, so like runs' times can differ severalfold. K-points are counted before symmetry."], "notes_on_several_methods": [{"methods": ["B3LYP", "HSE06", "HSE06+D3", "HSEsol", "PBE0", "r²SCAN0", "r²SCANh"], "note": "The force constants come from a coarser k-mesh than usual, and are corrected by the change that r²SCAN shows between the two."}], "caution": "Some of these results are doubtful; see the notes after them.", "calculated": {"the local density approximation": [{"method": "LDA", "program": "our DFT code", "structure_from": "LDA", "calculation": "the dielectric response", "qualified_as": {"refractive index": "of the electrons alone, at long wavelengths", "birefringence": "of the electrons alone, at long wavelengths; in size"}, "caution": "Some of these results are doubtful; see the notes after them.", "values": {"electronic permittivity": 2.66, "refractive index": 1.63, "birefringence": 0.0999}, "details": {"electronic permittivity": "a mean over directions, with 2.76 along a and 2.44 along c of the calculated I-42d cell", "refractive index": "a mean over directions, with 1.66 along a and 1.56 along c of the calculated I-42d cell"}, "vCPU_hours": 0.2, "longest_run": "Our DFT code, LDA DFPT Γ-point phonons, permittivity and Born charges with their ground state (24 atoms, 45 k-points, 144-point k-mesh for the field's response in a reduced basis): 46 s on 16 vCPUs (AMD EPYC)", "notes_on_the_results": {"notes": ["A vibration at Γ is imaginary, at 132i cm⁻¹, so in LDA the crystal would distort, unless zero-point motion or heat holds it.", "Other imaginary ones lie at 128i cm⁻¹."]}}], "GGAs": [{"method": "BLYP", "program": "our DFT code", "structure_from": "BLYP", "calculation": "the dielectric response", "qualified_as": {"refractive index": "of the electrons alone, at long wavelengths", "birefringence": "of the electrons alone, at long wavelengths; in size"}, "caution": "Some of these results are doubtful; see the notes after them.", "values": {"electronic permittivity": 2.47, "refractive index": 1.57, "birefringence": 0.087}, "details": {"electronic permittivity": "a mean over directions, with 2.56 along a and 2.29 along c of the calculated I-42d cell", "refractive index": "a mean over directions, with 1.6 along a and 1.51 along c of the calculated I-42d cell"}, "vCPU_hours": 0.54, "longest_run": "Our DFT code, BLYP DFPT Γ-point phonons, permittivity and Born charges with their ground state (24 atoms, 45 k-points, 96-point k-mesh for the field's response in a reduced basis): 2.0 min on 16 vCPUs (Intel Xeon)", "notes_on_the_results": {"notes": ["A vibration at Γ is imaginary, at 819i cm⁻¹, so in BLYP the crystal would distort, unless zero-point motion or heat holds it.", "Other imaginary ones lie at 810i cm⁻¹."]}}, {"method": "PBE", "program": "our DFT code", "structure_from": "PBE", "calculation": "the dielectric response", "qualified_as": {"refractive index": "of the electrons alone, at long wavelengths", "birefringence": "of the electrons alone, at long wavelengths; in size"}, "caution": "Some of these results are doubtful; see the notes after them.", "values": {"electronic permittivity": 2.51, "refractive index": 1.58, "birefringence": 0.092}, "details": {"electronic permittivity": "a mean over directions, with 2.61 along a and 2.32 along c of the calculated I-42d cell", "refractive index": "a mean over directions, with 1.61 along a and 1.52 along c of the calculated I-42d cell"}, "vCPU_hours": 0.5, "longest_run": "Our DFT code, PBE DFPT Γ-point phonons, permittivity and Born charges with their ground state (24 atoms, 45 k-points, 96-point k-mesh for the field's response in a reduced basis): 1.9 min on 16 vCPUs (AMD EPYC)", "notes_on_the_results": {"notes": ["A vibration at Γ is imaginary, at 652i cm⁻¹, so in PBE the crystal would distort, unless zero-point motion or heat holds it.", "Other imaginary ones lie at 641i cm⁻¹."]}}, {"method": "PBEsol", "program": "our DFT code", "structure_from": "PBEsol", "calculation": "the dielectric response", "qualified_as": {"refractive index": "of the electrons alone, at long wavelengths", "birefringence": "of the electrons alone, at long wavelengths; in size"}, "caution": "Some of these results are doubtful; see the notes after them.", "values": {"electronic permittivity": 2.57, "refractive index": 1.6, "birefringence": 0.0956}, "details": {"electronic permittivity": "a mean over directions, with 2.67 along a and 2.37 along c of the calculated I-42d cell", "refractive index": "a mean over directions, with 1.64 along a and 1.54 along c of the calculated I-42d cell"}, "vCPU_hours": 0.45, "longest_run": "Our DFT code, PBEsol DFPT Γ-point phonons, permittivity and Born charges with their ground state (24 atoms, 45 k-points, 144-point k-mesh for the field's response in a reduced basis): 1.7 min on 16 vCPUs (AMD EPYC)", "notes_on_the_results": {"notes": ["A vibration at Γ is imaginary, at 359i cm⁻¹, so in PBEsol the crystal would distort, unless zero-point motion or heat holds it.", "Other imaginary ones lie at 338i cm⁻¹."]}}, {"method": "revPBE", "program": "our DFT code", "structure_from": "revPBE", "calculation": "the dielectric response", "qualified_as": {"refractive index": "of the electrons alone, at long wavelengths", "birefringence": "of the electrons alone, at long wavelengths; in size"}, "caution": "Some of these results are doubtful; see the notes after them.", "values": {"electronic permittivity": 2.43, "refractive index": 1.56, "birefringence": 0.0833}, "details": {"electronic permittivity": "a mean over directions, with 2.51 along a and 2.26 along c of the calculated I-42d cell", "refractive index": "a mean over directions, with 1.59 along a and 1.5 along c of the calculated I-42d cell"}, "vCPU_hours": 0.28, "longest_run": "Our DFT code, revPBE DFPT Γ-point phonons, permittivity and Born charges with their ground state (24 atoms, 45 k-points, 96-point k-mesh for the field's response in a reduced basis): 64 s on 16 vCPUs (AMD EPYC)", "notes_on_the_results": {"notes": ["A vibration at Γ is imaginary, at 772i cm⁻¹, so in revPBE the crystal would distort, unless zero-point motion or heat holds it.", "Other imaginary ones lie at 758i cm⁻¹."]}}, {"method": "RPBE", "program": "our DFT code", "structure_from": "RPBE", "calculation": "the dielectric response", "qualified_as": {"refractive index": "of the electrons alone, at long wavelengths", "birefringence": "of the electrons alone, at long wavelengths; in size"}, "caution": "Some of these results are doubtful; see the notes after them.", "values": {"electronic permittivity": 2.43, "refractive index": 1.56, "birefringence": 0.0843}, "details": {"electronic permittivity": "a mean over directions, with 2.51 along a and 2.25 along c of the calculated I-42d cell", "refractive index": "a mean over directions, with 1.59 along a and 1.5 along c of the calculated I-42d cell"}, "vCPU_hours": 0.27, "longest_run": "Our DFT code, RPBE DFPT Γ-point phonons, permittivity and Born charges with their ground state (24 atoms, 45 k-points, 96-point k-mesh for the field's response in a reduced basis): 61 s on 16 vCPUs (AMD EPYC)", "notes_on_the_results": {"notes": ["A vibration at Γ is imaginary, at 807i cm⁻¹, so in RPBE the crystal would distort, unless zero-point motion or heat holds it.", "Other imaginary ones lie at 796i cm⁻¹."]}}], "GGAs with dispersion forces": [{"method": "PBE+D3", "program": "our DFT code", "structure_from": "PBE+D3", "calculation": "the dielectric response", "qualified_as": {"refractive index": "of the electrons alone, at long wavelengths", "birefringence": "of the electrons alone, at long wavelengths; in size"}, "caution": "Some of these results are doubtful; see the notes after them.", "values": {"electronic permittivity": 2.59, "refractive index": 1.61, "birefringence": 0.102}, "details": {"electronic permittivity": "a mean over directions, with 2.69 along a and 2.37 along c of the calculated I-42d cell", "refractive index": "a mean over directions, with 1.64 along a and 1.54 along c of the calculated I-42d cell"}, "vCPU_hours": 0.24, "longest_run": "Our DFT code, PBE+D3 DFPT Γ-point phonons, permittivity and Born charges with their ground state (24 atoms, 45 k-points, 144-point k-mesh for the field's response in a reduced basis): 53 s on 16 vCPUs (AMD EPYC)", "notes_on_the_results": {"notes": ["A vibration at Γ is imaginary, at 639i cm⁻¹, so in PBE+D3 the crystal would distort, unless zero-point motion or heat holds it.", "Other imaginary ones lie at 635i cm⁻¹."]}}, {"method": "revPBE+D3", "program": "our DFT code", "structure_from": "revPBE+D3", "calculation": "the dielectric response", "qualified_as": {"refractive index": "of the electrons alone, at long wavelengths", "birefringence": "of the electrons alone, at long wavelengths; in size"}, "caution": "Some of these results are doubtful; see the notes after them.", "values": {"electronic permittivity": 2.58, "refractive index": 1.61, "birefringence": 0.105}, "details": {"electronic permittivity": "a mean over directions, with 2.69 along a and 2.36 along c of the calculated I-42d cell", "refractive index": "a mean over directions, with 1.64 along a and 1.53 along c of the calculated I-42d cell"}, "vCPU_hours": 0.25, "longest_run": "Our DFT code, revPBE+D3 DFPT Γ-point phonons, permittivity and Born charges with their ground state (24 atoms, 45 k-points, 144-point k-mesh for the field's response in a reduced basis): 56 s on 16 vCPUs (AMD EPYC)", "notes_on_the_results": {"notes": ["A vibration at Γ is imaginary, at 748i cm⁻¹, so in revPBE+D3 the crystal would distort, unless zero-point motion or heat holds it.", "Other imaginary ones lie at 746i cm⁻¹."]}}], "meta-GGAs": [{"method": "r²SCAN", "program": "our DFT code", "structure_from": "r²SCAN", "calculation": "the dielectric response", "qualified_as": {"refractive index": "of the electrons alone, at long wavelengths", "birefringence": "of the electrons alone, at long wavelengths; in size"}, "caution": "Some of these results are doubtful; see the notes after them.", "values": {"electronic permittivity": 2.47, "refractive index": 1.57, "birefringence": 0.0878}, "details": {"electronic permittivity": "a mean over directions, with 2.56 along a and 2.29 along c of the calculated I-42d cell", "refractive index": "a mean over directions, with 1.6 along a and 1.51 along c of the calculated I-42d cell"}, "vCPU_hours": 1.1, "longest_run": "Our DFT code, r²SCAN DFPT Γ-point phonons, permittivity and Born charges with their ground state (24 atoms, 45 k-points, 144-point k-mesh for the field's response in a reduced basis, 240-point k-mesh for the sum of the electric susceptibility): 4.0 min on 16 vCPUs (AMD EPYC)", "notes_on_the_results": {"notes": ["A vibration at Γ is imaginary, at 714i cm⁻¹, so in r²SCAN the crystal would distort, unless zero-point motion or heat holds it.", "Other imaginary ones lie at 713i cm⁻¹."]}}, {"method": "r²SCAN", "program": "VASP 6.6.1", "structure_from": "r²SCAN", "calculation": "the dielectric response", "qualified_as": {"refractive index": "of the electrons alone, at long wavelengths", "birefringence": "of the electrons alone, at long wavelengths; in size"}, "notes": ["VASP calculated the response to a field from finite fields, and the vibrations at Γ from displacements in r²SCAN, for the crystal as our DFT code relaxed it."], "caution": "Some of these results are doubtful; see the notes after them.", "values": {"electronic permittivity": 2.46, "refractive index": 1.57, "birefringence": 0.0873}, "details": {"electronic permittivity": "a mean over directions, with 2.55 along a and 2.28 along c of the calculated I-42d cell", "refractive index": "a mean over directions, with 1.6 along a and 1.51 along c of the calculated I-42d cell"}, "notes_on_the_results": {"notes": ["A vibration at Γ is imaginary, at 560i cm⁻¹, so in r²SCAN the crystal would distort, unless zero-point motion or heat holds it.", "Other imaginary ones lie at 556i cm⁻¹."]}}, {"method": "r²SCAN", "program": "our DFT code", "structure_from": "r²SCAN+rVV10", "calculation": "the dielectric response", "qualified_as": {"refractive index": "of the electrons alone, at long wavelengths", "birefringence": "of the electrons alone, at long wavelengths; in size"}, "caution": "Some of these results are doubtful; see the notes after them.", "values": {"electronic permittivity": 2.5, "refractive index": 1.58, "birefringence": 0.0909}, "details": {"electronic permittivity": "a mean over directions, with 2.6 along a and 2.31 along c of the calculated I-42d cell", "refractive index": "a mean over directions, with 1.61 along a and 1.52 along c of the calculated I-42d cell"}, "vCPU_hours": 1.2, "longest_run": "Our DFT code, r²SCAN+rVV10 finite-difference Γ-point phonons with their ground state (24 atoms, 45 k-points): 3.8 min on 16 vCPUs (AMD EPYC)", "notes_on_the_results": {"notes": ["A vibration at Γ is imaginary, at 687i cm⁻¹, so in r²SCAN+rVV10 the crystal would distort, unless zero-point motion or heat holds it.", "Other imaginary ones lie at 685i cm⁻¹."]}}, {"method": "r²SCAN", "program": "our DFT code", "structure_from": "r²SCAN+D4", "calculation": "the dielectric response", "qualified_as": {"refractive index": "of the electrons alone, at long wavelengths", "birefringence": "of the electrons alone, at long wavelengths; in size"}, "caution": "Some of these results are doubtful; see the notes after them.", "values": {"electronic permittivity": 2.49, "refractive index": 1.58, "birefringence": 0.0898}, "details": {"electronic permittivity": "a mean over directions, with 2.58 along a and 2.3 along c of the calculated I-42d cell", "refractive index": "a mean over directions, with 1.61 along a and 1.52 along c of the calculated I-42d cell"}, "vCPU_hours": 0.76, "longest_run": "Our DFT code, r²SCAN+D4 finite-difference Γ-point phonons with their ground state (24 atoms, 45 k-points): 92 s on 16 vCPUs (AMD EPYC)", "notes_on_the_results": {"notes": ["A vibration at Γ is imaginary, at 711i cm⁻¹, so in r²SCAN+D4 the crystal would distort, unless zero-point motion or heat holds it.", "Other imaginary ones lie at 708i cm⁻¹."]}}, {"method": "r²SCAN+D3", "program": "our DFT code", "structure_from": "r²SCAN+D3", "calculation": "the dielectric response", "qualified_as": {"refractive index": "of the electrons alone, at long wavelengths", "birefringence": "of the electrons alone, at long wavelengths; in size"}, "caution": "Some of these results are doubtful; see the notes after them.", "values": {"electronic permittivity": 2.49, "refractive index": 1.58, "birefringence": 0.0902}, "details": {"electronic permittivity": "a mean over directions, with 2.59 along a and 2.31 along c of the calculated I-42d cell", "refractive index": "a mean over directions, with 1.61 along a and 1.52 along c of the calculated I-42d cell"}, "vCPU_hours": 0.52, "longest_run": "Our DFT code, r²SCAN+D3 DFPT Γ-point phonons, permittivity and Born charges with their ground state (24 atoms, 45 k-points, 144-point k-mesh for the field's response in a reduced basis): 2.0 min on 16 vCPUs (AMD EPYC)", "notes_on_the_results": {"notes": ["A vibration at Γ is imaginary, at 707i cm⁻¹, so in r²SCAN+D3 the crystal would distort, unless zero-point motion or heat holds it.", "Other imaginary ones lie at 705i cm⁻¹."]}}], "hybrid functionals": [{"method": "B3LYP", "program": "our DFT code", "structure_from": "B3LYP", "calculation": "the dielectric response", "qualified_as": {"refractive index": "of the electrons alone, at long wavelengths", "birefringence": "of the electrons alone, at long wavelengths; in size"}, "caution": "Some of these results are doubtful; see the notes after them.", "values": {"electronic permittivity": 2.33, "refractive index": 1.53, "birefringence": 0.0762}, "details": {"electronic permittivity": "a mean over directions, with 2.41 along a and 2.18 along c of the calculated I-42d cell", "refractive index": "a mean over directions, with 1.55 along a and 1.48 along c of the calculated I-42d cell"}, "vCPU_hours": 3.1, "longest_run": "Our DFT code, B3LYP DFPT Γ-point phonons with their ground state (24 atoms, 16 k-points): 7.3 min on 16 vCPUs (AMD EPYC)", "notes_on_the_results": {"notes": ["A vibration at Γ is imaginary, at 907i cm⁻¹, so in B3LYP the crystal would distort, unless zero-point motion or heat holds it.", "Other imaginary ones lie at 905i cm⁻¹."]}}, {"method": "HSE06", "program": "our DFT code", "structure_from": "HSE06", "calculation": "the dielectric response", "qualified_as": {"refractive index": "of the electrons alone, at long wavelengths", "birefringence": "of the electrons alone, at long wavelengths; in size"}, "caution": "Some of these results are doubtful; see the notes after them.", "values": {"electronic permittivity": 2.34, "refractive index": 1.53, "birefringence": 0.0774}, "details": {"electronic permittivity": "a mean over directions, with 2.41 along a and 2.18 along c of the calculated I-42d cell", "refractive index": "a mean over directions, with 1.55 along a and 1.48 along c of the calculated I-42d cell"}, "vCPU_hours": 5.4, "longest_run": "Our DFT code, HSE06 DFPT Γ-point phonons with their ground state (24 atoms, 16 k-points): 16 min on 16 vCPUs (AMD EPYC)", "notes_on_the_results": {"notes": ["A vibration at Γ is imaginary, at 780i cm⁻¹, so in HSE06 the crystal would distort, unless zero-point motion or heat holds it.", "Other imaginary ones lie at 776i cm⁻¹."]}}, {"method": "HSE06+D3", "program": "our DFT code", "structure_from": "HSE06+D3", "calculation": "the dielectric response", "qualified_as": {"refractive index": "of the electrons alone, at long wavelengths", "birefringence": "of the electrons alone, at long wavelengths; in size"}, "caution": "Some of these results are doubtful; see the notes after them.", "values": {"electronic permittivity": 2.39, "refractive index": 1.55, "birefringence": 0.0839}, "details": {"electronic permittivity": "a mean over directions, with 2.48 along a and 2.22 along c of the calculated I-42d cell", "refractive index": "a mean over directions, with 1.57 along a and 1.49 along c of the calculated I-42d cell"}, "vCPU_hours": 5.3, "longest_run": "Our DFT code, HSE06+D3 DFPT Γ-point phonons with their ground state (24 atoms, 3×3×3 k-mesh): 15 min on 16 vCPUs (AMD EPYC)", "notes_on_the_results": {"notes": ["A vibration at Γ is imaginary, at 758i cm⁻¹, so in HSE06+D3 the crystal would distort, unless zero-point motion or heat holds it.", "Other imaginary ones lie at 757i cm⁻¹."]}}, {"method": "HSEsol", "program": "our DFT code", "structure_from": "HSEsol", "calculation": "the dielectric response", "qualified_as": {"refractive index": "of the electrons alone, at long wavelengths", "birefringence": "of the electrons alone, at long wavelengths; in size"}, "caution": "Some of these results are doubtful; see the notes after them.", "values": {"electronic permittivity": 2.38, "refractive index": 1.54, "birefringence": 0.0801}, "details": {"electronic permittivity": "a mean over directions, with 2.46 along a and 2.22 along c of the calculated I-42d cell", "refractive index": "a mean over directions, with 1.57 along a and 1.49 along c of the calculated I-42d cell"}, "vCPU_hours": 3.2, "longest_run": "Our DFT code, HSEsol DFPT Γ-point phonons with their ground state (24 atoms, 16 k-points): 6.9 min on 16 vCPUs (AMD EPYC)", "notes_on_the_results": {"notes": ["A vibration at Γ is imaginary, at 597i cm⁻¹, so in HSEsol the crystal would distort, unless zero-point motion or heat holds it.", "Other imaginary ones lie at 588i cm⁻¹."]}}, {"method": "PBE0", "program": "our DFT code", "structure_from": "PBE0", "calculation": "the dielectric response", "qualified_as": {"refractive index": "of the electrons alone, at long wavelengths", "birefringence": "of the electrons alone, at long wavelengths; in size"}, "caution": "Some of these results are doubtful; see the notes after them.", "values": {"electronic permittivity": 2.33, "refractive index": 1.53, "birefringence": 0.077}, "details": {"electronic permittivity": "a mean over directions, with 2.41 along a and 2.18 along c of the calculated I-42d cell", "refractive index": "a mean over directions, with 1.55 along a and 1.48 along c of the calculated I-42d cell"}, "vCPU_hours": 4.5, "longest_run": "Our DFT code, PBE0 DFPT Γ-point phonons with their ground state (24 atoms, 16 k-points): 11 min on 16 vCPUs (AMD EPYC)", "notes_on_the_results": {"notes": ["A vibration at Γ is imaginary, at 807i cm⁻¹, so in PBE0 the crystal would distort, unless zero-point motion or heat holds it.", "Other imaginary ones lie at 804i cm⁻¹."]}}, {"method": "r²SCAN0", "program": "our DFT code", "structure_from": "r²SCAN0", "calculation": "the dielectric response", "qualified_as": {"refractive index": "of the electrons alone, at long wavelengths", "birefringence": "of the electrons alone, at long wavelengths; in size"}, "caution": "Some of these results are doubtful; see the notes after them.", "values": {"electronic permittivity": 2.33, "refractive index": 1.53, "birefringence": 0.0757}, "details": {"electronic permittivity": "a mean over directions, with 2.41 along a and 2.18 along c of the calculated I-42d cell", "refractive index": "a mean over directions, with 1.55 along a and 1.48 along c of the calculated I-42d cell"}, "vCPU_hours": 4.2, "longest_run": "Our DFT code, r²SCAN0 DFPT Γ-point phonons with their ground state (24 atoms, 3×3×3 k-mesh): 11 min on 16 vCPUs (AMD EPYC)", "notes_on_the_results": {"notes": ["A vibration at Γ is imaginary, at 848i cm⁻¹, so in r²SCAN0 the crystal would distort, unless zero-point motion or heat holds it.", "Other imaginary ones lie at 842i cm⁻¹."]}}, {"method": "r²SCANh", "program": "our DFT code", "structure_from": "r²SCANh", "calculation": "the dielectric response", "qualified_as": {"refractive index": "of the electrons alone, at long wavelengths", "birefringence": "of the electrons alone, at long wavelengths; in size"}, "caution": "Some of these results are doubtful; see the notes after them.", "values": {"electronic permittivity": 2.4, "refractive index": 1.55, "birefringence": 0.0823}, "details": {"electronic permittivity": "a mean over directions, with 2.49 along a and 2.24 along c of the calculated I-42d cell", "refractive index": "a mean over directions, with 1.58 along a and 1.5 along c of the calculated I-42d cell"}, "vCPU_hours": 3.6, "longest_run": "Our DFT code, r²SCANh DFPT Γ-point phonons with their ground state (24 atoms, 3×3×3 k-mesh): 9.1 min on 16 vCPUs (AMD EPYC)", "notes_on_the_results": {"notes": ["A vibration at Γ is imaginary, at 773i cm⁻¹, so in r²SCANh the crystal would distort, unless zero-point motion or heat holds it.", "Other imaginary ones lie at 770i cm⁻¹."]}}]}, "notes_on_the_results": {"notes_on_several_methods": [{"methods": "all", "note": "The static permittivity is too unsure to count as a result."}]}}